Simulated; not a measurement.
{"material": "amorphous SiO₂/largely crystalline HfO₂ with an oxide layer of 50% Ce and 50% Mg", "family": "dipole layers between amorphous silica and largely crystalline hafnia", "design": {"dopant": "Ce", "codopant": "Mg", "share": 50}, "added_cations_1e14_per_cm2": {"Ce": 3.63, "Mg": 3.63}, "method": "Learned potentials made this structure. NEP89 quenched the two films, and PET-MAD relaxed them, and then, with every mass set to 25 u, melted the middle of the stack at 5000 K, held it at 3200 K for 4.5 ps, cooled it to 1400 K in 9 ps and then to 100 K, and relaxed it. r²SCAN at 500 eV (PAW, Γ point, dipole correction) then relaxed it for up to 12 steps, towards 0.12 eV/Å. Atoms tagged 0 stayed where the potentials put them, and those tagged 2 moved as one body. The undoped stacks' and crystalline oxides' values were calculated beforehand in the DFT code, with the same PAW files. A threshold shift is the vacuum step of a blank, which is the same stack with a layer of HfO₂, less this stack's.", "check_against_measurements": "This method missed its check: for six elements, differences between mean shifts were 0.32 V off, where 0.25 was allowed and predicting no change gives 0.44. That supports a large change's direction, and not its size. The other quantities are unchecked. No measured shift was compared for Ce.", "limits": "There is no silicon channel, gate metal or fixed charge, and the layer was put at the interface by hand. The potentials have no explicit long-range electrostatics. PET-MAD's energies favour large dipoles more than r²SCAN's do, so it probably exaggerates differences between layers. The slab's free faces can set its gap. The melt's height is fixed by an assumed volume for each oxide, which the added thickness mostly repeats.", "note": "This is one small glass. Its step scatters from glass to glass by 0.6 to 1.2 V, depending on the layer, so only the mean of many is a prediction. A state's shares are as the DFT code divides it among the atoms, and another division would give other shares.", "zero_of_the_shifts": "The blank only adds HfO₂ to HfO₂, which should shift nothing, yet its vacuum step lies 0.26 ± 0.05 V from that of the stack with no layer, for an unknown cause. So the zero of these shifts is unsure by about that much, and those from the blank were mostly more negative than the measured ones.", "threshold_shift_of_all_cells_V": {"mean": -0.422, "standard_error": 0.064, "cells": 125, "mean_from_the_stack_with_no_layer": -0.147}, "r2SCAN": {"vacuum_step_hafnia_less_silica_eV": -2.41, "slab_gap_eV": 0.973, "highest_filled_state_shares": {"O": 0.94, "Si": 0.04, "Hf": 0.0, "Ce": 0.01, "Mg": 0.01}, "lowest_empty_state_shares": {"O": 0.04, "Si": 0.0, "Hf": 0.0, "Ce": 0.96, "Mg": 0.0}, "threshold_shift_V": 0.585, "largest_force_left_eV_per_angstrom": 0.069, "dopants": {"Ce": {"effective_coordination_number": 4.56, "oxygen_bond_angstrom": 2.206, "share_of_its_oxygens_on_Si": 0.41, "share_of_its_oxygens_on_Hf": 0.53}, "Mg": {"effective_coordination_number": 4.58, "oxygen_bond_angstrom": 2.033, "share_of_its_oxygens_on_Si": 0.28, "share_of_its_oxygens_on_Hf": 0.67}}, "Si_O_Si_bridges": 39, "oxygens_on_one_Si": 18, "O_O_bonds": 0}, "structure_from_the_learned_potentials": {"cell_angstrom": [10.5, 10.5, 29.0], "elements": "O Si O O O O O O Si Si O O O Si O O O Si O O Si O O O Si Si O Si Si Si Si O O O O O O Si Si O Si O Si O O O O O Si Si O O O Si O O O Si O O Si O Si O O Si Si O O O O O Hf O O O Hf O O O O O O O O O Hf O Hf O O O O O O O Hf O O O O O Hf O Hf O O O Hf O Hf Hf Hf O O O Hf O Hf Hf O O O Hf Hf O Hf O Hf O O Hf O O O Hf O Hf Hf Hf O Hf O O O O O O Ce Mg O O Ce O O O Mg Ce Mg Mg O Ce O O", "tags": "11000011000111110101000110110001100010001001010111000100100101010110100021211122221122221212212211122111121222221212111121122122212211111212211111111111111111111111", "positions_angstrom": [[2.636, 7.724, 14.464], [0.605, 1.41, 9.344], [7.84, 9.416, 5.78], [8.157, 5.403, 7.569], [1.144, 0.239, 6.027], [3.814, 4.537, 5.767], [7.621, 9.275, 10.423], [6.962, 0.999, 9.719], [5.002, 1.686, 6.302], [2.759, 5.348, 6.73], [5.724, 2.92, 5.556], [8.757, 3.692, 11.98], [5.082, 9.928, 10.468], [5.944, 7.642, 15.867], [3.088, 5.01, 14.277], [6.05, 9.055, 13.021], [7.448, 3.324, 9.078], [9.996, 4.04, 10.967], [1.737, 1.59, 8.149], [5.918, 9.237, 16.251], [8.158, 5.497, 5.942], [0.932, 2.723, 5.829], [3.029, 6.828, 6.148], [9.337, 5.036, 9.865], [8.955, 9.279, 11.394], [9.995, 9.21, 8.832], [10.009, 8.614, 10.338], [9.903, 0.206, 16.123], [6.322, 9.556, 6.346], [4.019, 7.942, 6.764], [8.679, 4.283, 8.62], [4.991, 5.331, 10.171], [1.609, 9.955, 12.751], [1.177, 5.092, 6.629], [6.14, 9.698, 7.964], [0.122, 8.522, 5.784], [9.902, 0.262, 17.764], [4.744, 5.787, 8.626], [5.435, 4.437, 6.011], [9.903, 0.354, 8.882], [3.068, 6.362, 15.194], [5.652, 0.36, 5.686], [0.051, 3.935, 6.407], [7.037, 7.371, 14.71], [9.838, 3.474, 7.801], [5.162, 2.73, 10.349], [8.956, 8.503, 7.82], [10.475, 2.714, 10.119], [0.781, 0.581, 12.01], [6.21, 2.312, 9.193], [4.578, 7.365, 8.201], [5.369, 8.294, 5.932], [9.338, 4.465, 5.453], [7.136, 7.845, 13.113], [8.583, 6.984, 5.542], [2.973, 9.179, 6.673], [0.624, 4.793, 11.804], [1.333, 9.26, 6.63], [5.412, 1.902, 7.848], [5.487, 4.022, 12.592], [9.041, 8.372, 6.198], [6.951, 6.596, 12.191], [1.845, 1.586, 6.529], [8.609, 8.514, 12.76], [5.596, 4.886, 7.573], [4.636, 4.045, 11.221], [6.412, 9.976, 9.566], [3.397, 1.702, 6.12], [1.435, 0.707, 10.536], [3.217, 5.222, 8.313], [0.969, 8.95, 8.187], [6.674, 5.241, 5.312], [6.562, 7.746, 23.261], [7.424, 4.04, 14.507], [0.018, 6.007, 23.635], [1.253, 6.141, 19.32], [7.712, 9.198, 17.476], [9.572, 4.61, 17.757], [2.46, 9.503, 23.682], [5.265, 9.495, 23.631], [2.779, 4.248, 21.858], [0.059, 4.259, 21.672], [4.245, 9.565, 20.076], [4.563, 0.78, 18.092], [2.461, 5.998, 23.676], [8.035, 0.749, 21.87], [6.561, 0.746, 23.258], [7.707, 9.5, 23.688], [0.214, 4.371, 19.465], [0.066, 0.75, 21.675], [6.647, 6.033, 19.695], [0.011, 2.51, 23.626], [2.785, 0.748, 21.867], [3.809, 2.482, 16.09], [5.316, 7.74, 21.673], [8.037, 7.753, 21.877], [3.247, 2.563, 18.038], [0.323, 3.95, 14.612], [6.71, 7.227, 17.302], [5.308, 4.245, 21.665], [2.455, 2.502, 23.677], [0.744, 10.376, 15.37], [5.846, 0.612, 19.589], [9.465, 9.511, 20.119], [3.086, 9.702, 18.316], [0.067, 7.764, 21.682], [4.246, 4.367, 17.948], [8.031, 4.254, 21.865], [3.899, 5.997, 22.148], [7.702, 2.5, 23.676], [9.149, 6.003, 22.161], [1.311, 4.252, 23.255], [1.723, 3.882, 13.122], [5.314, 0.742, 21.67], [3.177, 9.941, 16.4], [5.264, 5.991, 23.627], [5.303, 7.652, 19.588], [7.311, 0.569, 18.101], [0.002, 7.741, 19.577], [2.438, 9.683, 14.519], [5.26, 2.498, 23.624], [9.134, 7.723, 18.049], [9.364, 1.748, 15.859], [1.317, 7.753, 23.265], [1.312, 0.752, 23.26], [4.126, 5.926, 20.071], [3.9, 9.499, 22.154], [7.707, 5.996, 23.686], [9.145, 2.503, 22.152], [6.678, 2.534, 19.561], [0.017, 9.511, 23.646], [3.895, 2.499, 22.147], [4.095, 2.656, 19.974], [7.212, 1.345, 13.189], [6.654, 9.146, 19.361], [8.057, 5.954, 18.276], [9.796, 2.454, 19.8], [6.557, 4.247, 23.253], [0.217, 0.561, 19.532], [9.153, 9.503, 22.166], [2.786, 7.751, 21.87], [5.495, 4.256, 19.518], [1.331, 9.13, 19.135], [9.294, 5.921, 20.01], [2.017, 1.04, 18.798], [0.782, 2.01, 12.827], [1.531, 3.676, 18.094], [2.144, 6.006, 16.482], [5.443, 3.797, 15.338], [4.863, 0.571, 15.998], [4.687, 6.612, 15.655], [4.102, 0.328, 14.058], [8.912, 2.445, 13.794], [6.866, 4.398, 17.658], [6.399, 2.105, 16.115], [9.658, 0.204, 11.883], [2.969, 5.984, 18.304], [8.011, 2.509, 17.621], [7.223, 4.826, 12.624], [0.757, 4.57, 16.382], [8.699, 9.679, 15.833], [5.469, 0.438, 12.371], [3.876, 7.804, 18.209], [3.119, 3.762, 11.637]]}, "structure_after_r2SCAN": {"cell_angstrom": [10.5, 10.5, 29.0], "elements": "O Si O O O O O O Si Si O O O Si O O O Si O O Si O O O Si Si O Si Si Si Si O O O O O O Si Si O Si O Si O O O O O Si Si O O O Si O O O Si O O Si O Si O O Si Si O O O O O Hf O O O Hf O O O O O O O O O Hf O Hf O O O O O O O Hf O O O O O Hf O Hf O O O Hf O Hf Hf Hf O O O Hf O Hf Hf O O O Hf Hf O Hf O Hf O O Hf O O O Hf O Hf Hf Hf O Hf O O O O O O Ce Mg O O Ce O O O Mg Ce Mg Mg O Ce O O", "tags": "11000011000111110101000110110001100010001001010111000100100101010110100021211122221122221212212211122111121222221212111121122122212211111212211111111111111111111111", "positions_angstrom": [[2.736, 7.15, 14.422], [0.658, 1.334, 9.348], [7.84, 9.416, 5.78], [8.157, 5.403, 7.569], [1.144, 0.239, 6.027], [3.814, 4.537, 5.767], [7.586, 9.328, 10.549], [6.913, 0.985, 9.739], [5.002, 1.686, 6.302], [2.759, 5.348, 6.73], [5.724, 2.92, 5.556], [8.774, 3.397, 11.941], [5.073, 9.766, 10.391], [6.158, 6.944, 15.682], [3.134, 4.426, 14.329], [6.004, 8.409, 12.875], [7.448, 3.324, 9.078], [9.995, 3.913, 10.975], [1.737, 1.59, 8.149], [6.159, 8.525, 16.131], [8.158, 5.497, 5.942], [0.932, 2.723, 5.829], [3.029, 6.828, 6.148], [9.372, 4.944, 9.901], [8.973, 9.176, 11.425], [9.995, 9.21, 8.832], [9.97, 8.554, 10.31], [10.148, -0.305, 16.04], [6.322, 9.556, 6.346], [4.019, 7.942, 6.764], [8.679, 4.283, 8.62], [4.982, 5.361, 10.182], [1.809, 9.585, 12.641], [1.177, 5.092, 6.629], [6.14, 9.698, 7.964], [0.122, 8.522, 5.784], [10.272, 0.102, 17.626], [4.744, 5.787, 8.626], [5.435, 4.437, 6.011], [9.903, 0.354, 8.882], [3.191, 5.811, 15.184], [5.652, 0.36, 5.686], [0.051, 3.935, 6.407], [7.159, 6.721, 14.438], [9.838, 3.474, 7.801], [5.143, 2.767, 10.289], [8.956, 8.503, 7.82], [10.595, 2.625, 10.16], [0.978, 0.261, 11.971], [6.205, 2.317, 9.184], [4.578, 7.365, 8.201], [5.369, 8.294, 5.932], [9.338, 4.465, 5.453], [7.269, 7.396, 12.907], [8.583, 6.984, 5.542], [2.973, 9.179, 6.673], [0.566, 4.615, 11.927], [1.333, 9.26, 6.63], [5.412, 1.902, 7.848], [5.486, 3.977, 12.586], [9.041, 8.372, 6.198], [7.392, 6.207, 11.903], [1.845, 1.586, 6.529], [8.615, 8.356, 12.755], [5.596, 4.886, 7.573], [4.661, 4.045, 11.196], [6.417, 9.96, 9.537], [3.397, 1.702, 6.12], [1.477, 0.476, 10.456], [3.217, 5.222, 8.313], [0.969, 8.95, 8.187], [6.674, 5.241, 5.312], [6.872, 7.03, 23.193], [7.458, 3.538, 14.527], [0.328, 5.291, 23.566], [1.493, 5.429, 19.3], [7.889, 8.412, 17.371], [9.796, 3.873, 17.69], [2.77, 8.787, 23.613], [5.574, 8.778, 23.562], [3.088, 3.532, 21.789], [0.369, 3.543, 21.603], [4.498, 8.848, 20.004], [4.818, 0.057, 18.009], [2.77, 5.281, 23.607], [8.344, 0.033, 21.802], [6.87, 0.03, 23.189], [8.016, 8.783, 23.619], [0.439, 3.664, 19.412], [0.375, 0.034, 21.606], [6.88, 5.35, 19.575], [0.32, 1.794, 23.557], [3.094, 0.032, 21.798], [3.954, 1.81, 16.049], [5.625, 7.024, 21.604], [8.347, 7.037, 21.808], [3.46, 1.849, 18.005], [0.33, 3.446, 14.57], [7.015, 6.426, 17.016], [5.618, 3.529, 21.596], [2.764, 1.786, 23.608], [0.997, 9.992, 15.256], [6.107, -0.116, 19.492], [9.746, 8.829, 20.022], [3.316, 8.975, 18.232], [0.377, 7.048, 21.613], [4.478, 3.657, 17.873], [8.341, 3.538, 21.796], [4.208, 5.281, 22.08], [8.011, 1.783, 23.608], [9.459, 5.287, 22.092], [1.62, 3.535, 23.186], [1.78, 3.577, 13.032], [5.623, 0.026, 21.601], [3.36, 9.243, 16.324], [5.573, 5.274, 23.558], [5.515, 6.934, 19.547], [7.6, -0.198, 18.035], [0.234, 7.033, 19.485], [2.604, 9.137, 14.423], [5.569, 1.782, 23.555], [9.331, 6.999, 18.006], [9.341, 1.056, 15.588], [1.626, 7.037, 23.196], [1.621, 0.036, 23.191], [4.382, 5.196, 20.003], [4.21, 8.782, 22.085], [8.016, 5.28, 23.617], [9.454, 1.787, 22.083], [6.935, 1.791, 19.467], [0.326, 8.795, 23.577], [4.205, 1.783, 22.078], [4.379, 1.942, 19.903], [7.281, 0.962, 13.153], [6.892, 8.371, 19.239], [8.292, 5.224, 18.172], [10.042, 1.771, 19.828], [6.866, 3.531, 23.184], [0.472, -0.104, 19.451], [9.463, 8.787, 22.097], [3.095, 7.035, 21.801], [5.759, 3.532, 19.431], [1.487, 8.422, 18.853], [9.529, 5.199, 19.935], [2.328, 0.315, 18.86], [1.056, 1.673, 12.788], [1.762, 2.973, 18.044], [2.31, 5.445, 16.5], [5.564, 3.167, 15.348], [5.059, -0.102, 15.946], [4.84, 5.987, 15.55], [4.26, -0.233, 14.061], [9.084, 2.036, 13.643], [7.084, 3.662, 17.633], [6.543, 1.44, 16.116], [9.808, 0.007, 11.995], [3.197, 5.278, 18.276], [8.223, 1.772, 17.51], [7.299, 4.521, 12.7], [0.965, 3.94, 16.334], [9.142, 8.948, 15.967], [5.609, -0.095, 12.364], [4.12, 7.088, 18.144], [3.125, 3.743, 11.567]]}, "run_times": ["melt and quench of 2 cells with the learned potential PET-MAD, 64 runs (164 atoms): 2,116 to 5,305 s each on 4 vCPUs (AMD EPYC, Intel Xeon).", "r²SCAN relaxation, 128 runs (164 atoms): 418 to 20,547 s each on 16 vCPUs (AMD EPYC, Intel Xeon).", "HSE06 single point, 4 runs (164 atoms): 503 to 865 s each on 16 vCPUs (AMD EPYC, Intel Xeon)."]}